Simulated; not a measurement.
{"film": "amorphous In–Ga–Zn oxide (In:Ga:Zn = 3:1:1)", "defect": "an oxygen vacancy", "method": "Plane-wave PAW DFT in VASP 6.6.1, with the potentials In_d, Ga_d_GW, Zn, O and H, at 450 eV, in a periodic amorphous cell of about 72 metal atoms, made self-consistent at the one k-point (¼, ¼, ¼). Each run begins with a rough one in PBEsol, which in a charged cell gives a BRMIX warning, as it starts from neutral atoms. Every run is a single point at a structure that r²SCAN relaxed in our DFT code, in a cell that a learned potential had quenched. A defect's structure is a minimum from a search about one site. It needn't be the lowest there, nor its charge the stable one. The cell has one defect for about 100 O, and a uniform background cancels any charge. Its O are matched to the perfect film's by the least movement, which also names any vacant site, and a distance from the defect is from the nearest of that site and its H. r²SCAN and LAK are meta-GGAs, and HSE06 is a screened hybrid. A quadrupole coupling, as NMR sees it, is C_Q = eQV_zz/h, where V_zz is the largest principal value in size of the electric field gradient at the nucleus, with the atoms at rest and no spin. η is that tensor's asymmetry, from 0 to 1, and near 1 the sign of C_Q means little. Q is 2.85783 for ²H, −25.58 for ¹⁷O, 772 for ¹¹⁵In, 107 for ⁷¹Ga and 122 for ⁶⁷Zn, in mb (Pyykkö, Mol. Phys. 116, 1328, 2018), the last good to 8%. The cores are frozen, so their polarisation is left out. The atoms described are any H, any hydroxyl's O, the nearest metal to any H on metal and, where electrons are trapped, the nearby metal or pair of metals whose spheres gain most s electrons in r²SCAN. Beside an H, those must also match the metals that hold the electrons in our DFT code. If that leaves no O or no metal, the most changed one is added, which is that within 4 Å whose 1s level the defect moves most, up or down. In, Ga and Zn count as bonded to O within 2.65, 2.35 and 2.5 Å, and to H within 2.45, 2.2 and 2.25, and H to O within 1.3.", "film's_making": "The film is modelled by 8 cubic, periodic and stoichiometric cells of 168 atoms, with no surface and no hydrogen of their own. A learned potential cooled each from a melt, at 10 K/ps from 1,900 to 700 K, at no pressure. r²SCAN relaxed the cells to zero pressure, though a cube keeps a shear stress of about 1 GPa, and aged them: it put a vacancy (neutral, and +2) or a proton at each O, or a hydride beside each metal atom, relaxed, undid that and relaxed again, and kept any form that was over 0.04 eV lower with no O–O or metal–metal bond. A wider search can still find lower ones. A sputtered or ALD film isn't made so, and its structure may differ.", "known_errors": "Against PySCF's r²SCAN with all electrons in 11 small molecules, the gradients at In, Ga and Zn were on average 10 to 12% too small with the usual potentials, and 2 to 4% with semicore ones, which free the next s and p shells. With either they were about 4% too small at O, and 3% too large at H. In four cells of amorphous InGaZnO₄, semicore potentials raised In's by 10%, Ga's by 9% and Zn's by 4%. No value here is corrected for that. In five defects' cells with the usual potentials, a cutoff of 600 eV or four k-points moved an element's in r²SCAN by under 1% on average. No larger cell was tried, and no second code has repeated a film.", "lab_check": "Against seven measured couplings of Zn, Ga and O in crystalline oxides and hydroxides, r²SCAN's median miss was 20%, which misses our bar of 15%, LAK's 20% and HSE06's 18%. r²SCAN's were 20 to 26% too small at three Ga, 43% at the one Zn, and up to 17% too large at three O. With semicore potentials, which we tried afterwards, its median miss was 18%. We found none at In or H, or in a film.", "series": "Quadrupole couplings: oxygen vacancies in amorphous In–Ga–Zn oxide (In:Ga:Zn = 3:1:1)", "cell": {"name": "cell 8, site 108", "atoms_with_no_defect": "In42 Ga14 Zn14 O98", "side_Å": 12.97, "film's_density_g/cm³": 6.27}, "charge": "0", "metals_about_the_vacant_site_in_the_perfect_film": "In2Zn2", "atoms_within_4_Å_of_the_defect_or_described_below,_by_their_numbers_in_this_cell,_xyz_in_Å": "the vacant site: 0.00 0.00 0.00; Zn 65: 0.72 1.33 0.29; In 22: 1.58 -0.91 -0.64; In 38: -1.26 -1.49 1.18; Zn 66: -1.59 0.88 -1.38; O 134: -2.32 -0.17 0.03; O 129: 0.07 2.23 -1.35; O 72: 0.58 -2.40 0.95; O 154: -0.56 -0.12 -2.75; O 108: -0.07 2.09 2.01; O 117: 2.53 0.55 -1.99; O 104: 2.43 2.18 0.85; O 114: 1.83 -0.13 2.99; Zn 56: 0.16 0.80 3.44; O 81: 3.39 -1.16 0.70; O 149: 1.97 -2.78 -1.40; In 29: 0.57 1.56 -3.34; O 98: -2.63 1.09 2.64; O 85: -1.43 -1.88 3.20; In 20: 3.56 0.66 1.71", "about_this_form": ["In r²SCAN this form's highest filled level lies over the conduction edge or within 0.3 eV of it, so in a larger cell the band may take its electrons."], "nuclei": [{"nucleus": "¹⁷O of atom 134", "is": "the most changed O within 4 Å", "neighbours_(and_how_many_O_each_metal_has)": "Zn at 1.91 Å (4 O), In at 2.04 Å (4 O), In at 2.11 Å (5 O)", "from_the_defect_Å": 2.33, "in_the_perfect_film": "Zn at 1.93 Å (4 O), In at 2.08 Å (5 O), In at 2.09 Å (5 O)", "moved_from_there_Å": 0.44, "in_the_perfect_film_in_r²SCAN": {"C_Q_MHz": 3.9, "η": 0.21}, "C_Q_MHz": {"r²SCAN": 5.42, "LAK": 4.99, "HSE06": 5.66}, "η": {"r²SCAN": 0.55, "LAK": 0.57, "HSE06": 0.55}}, {"nucleus": "¹¹⁵In of atom 22", "is": "a metal with a share of the trapped electrons", "neighbours": "O at 2.06, 2.20, 2.27 and 2.40 Å; nearest metal Zn at 2.57 Å", "from_the_defect_Å": 1.93, "in_the_perfect_film": "O at 2.03, 2.09, 2.09, 2.21 and 2.35 Å; nearest metal Zn at 3.01 Å", "moved_from_there_Å": 0.18, "s_electrons_gained_in_r²SCAN": 0.14, "in_the_perfect_film_in_r²SCAN": {"C_Q_MHz": 291, "η": 0.74}, "C_Q_MHz": {"r²SCAN": -382, "LAK": -390, "HSE06": -401}, "η": {"r²SCAN": 0.68, "LAK": 0.66, "HSE06": 0.7}}, {"nucleus": "⁶⁷Zn of atom 65", "is": "a metal with a share of the trapped electrons", "neighbours": "O at 1.98, 1.99 and 2.04 Å; nearest metal In at 2.57 Å", "from_the_defect_Å": 1.54, "in_the_perfect_film": "O at 1.91, 1.93, 1.95 and 2.09 Å; nearest metal In at 2.81 Å", "moved_from_there_Å": 0.41, "s_electrons_gained_in_r²SCAN": 0.05, "in_the_perfect_film_in_r²SCAN": {"C_Q_MHz": 29.2, "η": 0.36}, "C_Q_MHz": {"r²SCAN": -11.0, "LAK": -11.0, "HSE06": -11.2}, "η": {"r²SCAN": 0.49, "LAK": 0.68, "HSE06": 0.67}}], "other_atoms_within_4_Å": {"columns": "the atom (and its neighbours), its distance from the defect in Å, C_Q in MHz in the perfect film in r²SCAN, the same here in r²SCAN, LAK and HSE06, and η here in r²SCAN", "rows": ["In 38 (4 O, was 5 O) 2.28 281 -265 -263 -282 0.81", "Zn 66 (4 O) 2.29 29.7 26.1 26.6 26.5 0.61", "O 129 (In2Zn2, was In2Zn) 2.61 4.13 3.36 3.12 3.48 0.71", "O 72 (In4) 2.65 2.64 3.33 3.22 3.70 0.68", "O 154 (InGaZn) 2.81 -3.26 -2.87 -2.68 -3.09 0.99", "O 108 (In2Zn2) 2.90 2.26 1.43 1.36 1.45 0.76", "O 117 (In2Zn2, was InZn2) 3.27 4.87 3.64 3.41 3.81 0.54", "O 104 (In2Zn, was In2Zn2) 3.37 3.49 -3.29 -3.10 -3.57 0.91", "O 114 (In2GaZn) 3.51 -1.28 -1.31 -1.29 -1.31 0.50", "Zn 56 (3 O) 3.54 48.8 48.4 49.5 48.8 0.38", "O 81 (In3Ga) 3.65 3.78 -3.77 -3.54 -3.93 0.89", "O 149 (In3) 3.69 5.24 5.17 4.68 5.48 0.24", "In 29 (6 O, was 5 O) 3.73 229 296 292 308 0.60", "O 98 (In3) 3.88 3.72 3.89 3.70 4.03 0.38", "O 85 (In3) 3.98 5.44 5.52 5.07 5.87 0.39", "In 20 (5 O) 4.00 196 192 188 204 0.46"]}, "run_times": ["r²SCAN ground state, with core levels and field gradients, in VASP, 2 runs (167 to 168 atoms): 690 to 702 s each on 16 vCPUs (AMD EPYC).", "LAK ground state, with core levels and field gradients, in VASP (167 atoms): 1,013 s on 16 vCPUs (AMD EPYC).", "HSE06 ground state, with core levels and field gradients, in VASP (167 atoms): 4,074 s on 16 vCPUs (Intel Xeon)."]}